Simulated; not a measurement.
{"material": "amorphous Ti₂Y₂O₇ on Ge", "family": "amorphous insulators on silicon, germanium and other cubic channels", "design": {"channel": "Ge", "host": "Ti", "guest": "Y", "share": 0.5, "nitrogen": 0}, "what": "one cell of amorphous Ti₂Y₂O₇", "formula": "Ti18Y18O63", "method": "Quenched from the melt with the learned potential PET-MAD, which also gave the vibrations, and relaxed with its cell in r²SCAN (our DFT code). The gap with vibrations is from one snapshot, so its difference from the gap at rest is noisy. A gap is at Γ. It passes over one filled level for every 20 anions, and up to as many empty ones that are spread over fewer than ten atoms. The optical permittivity is from r²SCAN in VASP.", "check_against_measurements": {"summary": "This method failed its check, against internal photoemission from one group on 12 channels and photoemission from seven groups on silicon. Between channels, a change in the insulator's conduction edge over the channel's valence edge was 0.68 eV off (root mean square), where 0.5 was allowed and predicting no change gives 0.70. A change of insulator was 0.69 eV off for electrons, against 0.64, and 0.87 for holes, against 0.92. Without silica, both were about twice as far off as predicting no change. Against internal photoemission, the conduction edges of insulators other than silica lay 0.5 eV too low on silicon, on average, and 0.5 eV too high on germanium. Barriers for holes were 0.7 eV too high on average, and Al₂O₃'s and HfO₂'s on silicon 0.9 to 2.3 eV too high. Nine of the alloy channels weren't compared, SiGe among them. The channel's gap, which the barrier for electrons subtracts, is unchecked, as are the density, the permittivity and the bonds.", "properties": {}}, "caveats": ["By our own rule, a cell is partly crystallised if its cations' strongest Bragg peak is over half a perfect crystal's. Glassy ones have 0.15 to 0.4 of it, and some lie between.", "The hybrid's gaps of these glasses can miss those of real films by about 2 eV either way. Silica's is 9.9 eV against a measured 8.9 (Afanas'ev and Stesmans, 2000)."], "quench_ps": 13.8, "partly_crystallised": false, "density_g_cm3": 4.237, "optical_permittivity_zz": 4.013, "gap_ev": {"r2scan": 3.655, "hse06": 4.876, "dielectric_dependent_pbe0": 5.637, "dielectric_dependent_pbe0_with_vibrations": 5.28}, "cations": {"Ti": {"anions_around": 5.333, "median_bond_angstrom": 1.916}, "Y": {"anions_around": 6.833, "median_bond_angstrom": 2.313}}, "largest_force_left_ev_angstrom": 0.031, "structure_from_learned_potential": {"lattice_angstrom": [[11.079, 0.0, 0.0], [0.0, 11.079, 0.0], [0.0, 0.0, 11.079]], "sites_fractional": [["O", 0.4198, 0.0999, 0.9801], ["Y", 0.8562, 0.5941, 0.743], ["O", 0.592, 0.0131, 0.2779], ["O", 0.1556, 0.1056, 0.0656], ["Y", 0.0861, 0.7234, 0.2662], ["Y", 0.1223, 0.9594, 0.7737], ["O", 0.3763, 0.2588, 0.5079], ["Y", 0.8681, 0.0636, 0.0035], ["O", 0.2788, 0.5664, 0.6026], ["O", 0.6552, 0.5204, 0.3384], ["Ti", 0.9378, 0.6996, 0.4999], ["O", 0.9371, 0.383, 0.3941], ["O", 0.7676, 0.7742, 0.8347], ["O", 0.1656, 0.0162, 0.5867], ["O", 0.015, 0.3062, 0.6273], ["Ti", 0.0593, 0.5243, 0.0245], ["Ti", 0.1604, 0.9312, 0.0819], ["Ti", 0.2481, 0.5689, 0.4261], ["O", 0.4242, 0.0438, 0.711], ["Ti", 0.4064, 0.4122, 0.5713], ["O", 0.5782, 0.0712, 0.51], ["O", 0.0681, 0.3618, 0.0882], ["Y", 0.7318, 0.8495, 0.2671], ["Ti", 0.2328, 0.877, 0.5149], ["O", 0.769, 0.3975, 0.7145], ["O", 0.0903, 0.8628, 0.425], ["O", 0.3667, 0.0488, 0.2084], ["O", 0.6618, 0.575, 0.8391], ["O", 0.2658, 0.619, 0.8268], ["Y", 0.4164, 0.8617, 0.2844], ["Y", 0.8614, 0.2157, 0.7198], ["O", 0.2376, 0.8084, 0.6666], ["Ti", 0.1912, 0.4984, 0.7447], ["O", 0.0764, 0.6171, 0.4483], ["O", 0.962, 0.2091, 0.9026], ["O", 0.688, 0.6582, 0.6257], ["O", 0.2124, 0.5792, 0.0439], ["O", 0.9854, 0.6177, 0.1379], ["O", 0.4858, 0.2784, 0.1362], ["Y", 0.3296, 0.4417, 0.1343], ["Y", 0.453, 0.1787, 0.3421], ["Ti", 0.317, 0.1647, 0.0998], ["Ti", 0.6212, 0.7433, 0.7481], ["O", 0.4074, 0.499, 0.4259], ["O", 0.1109, 0.4122, 0.8685], ["O", 0.0958, 0.167, 0.4053], ["Y", 0.357, 0.7258, 0.0018], ["O", 0.4777, 0.78, 0.6061], ["Ti", 0.5032, 0.96, 0.605], ["Y", 0.5578, 0.6318, 0.4802], ["O", 0.6552, 0.9033, 0.6864], ["O", 0.9488, 0.9159, 0.8826], ["O", 0.5533, 0.3331, 0.8672], ["O", 0.7016, 0.1747, 0.0427], ["O", 0.574, 0.7624, 0.3443], ["O", 0.2883, 0.2978, 0.9861], ["O", 0.2906, 0.7307, 0.4052], ["Y", 0.1905, 0.2167, 0.5781], ["Ti", 0.7052, 0.108, 0.4104], ["O", 0.2985, 0.3603, 0.7056], ["O", 0.2047, 0.5223, 0.2737], ["O", 0.8838, 0.7524, 0.3591], ["Ti", 0.1145, 0.2627, 0.9361], ["O", 0.7692, 0.0624, 0.8278], ["O", 0.4809, 0.8415, 0.0973], ["O", 0.2864, 0.2717, 0.2374], ["O", 0.2423, 0.8209, 0.1743], ["Ti", 0.6118, 0.45, 0.7546], ["Y", 0.7441, 0.3833, 0.457], ["O", 0.9151, 0.7846, 0.6382], ["O", 0.9381, 0.025, 0.6684], ["O", 0.8257, 0.0064, 0.3542], ["O", 0.688, 0.4366, 0.0914], ["O", 0.7554, 0.9228, 0.0791], ["Y", 0.8735, 0.7526, 0.0148], ["O", 0.8679, 0.5496, 0.5363], ["Ti", 0.8261, 0.9259, 0.7552], ["O", 0.4706, 0.579, 0.1232], ["Y", 0.3848, 0.2057, 0.822], ["O", 0.6464, 0.2468, 0.3461], ["O", 0.5733, 0.3902, 0.5793], ["O", 0.7295, 0.6862, 0.1392], ["O", 0.0499, 0.542, 0.6768], ["O", 0.1702, 0.4015, 0.4739], ["Y", 0.9835, 0.0274, 0.4707], ["Ti", 0.3641, 0.689, 0.7058], ["Y", 0.5693, 0.0102, 0.0779], ["Ti", 0.0153, 0.443, 0.5294], ["O", 0.3737, 0.9559, 0.4669], ["Ti", 0.6107, 0.3073, 0.0338], ["O", 0.4674, 0.7458, 0.8329], ["O", 0.8026, 0.1875, 0.5216], ["O", 0.1843, 0.1554, 0.8076], ["O", 0.4764, 0.5484, 0.6871], ["O", 0.2112, 0.8762, 0.9396], ["Ti", 0.6309, 0.566, 0.1795], ["O", 0.0121, 0.8788, 0.1236], ["Y", 0.098, 0.3239, 0.2907], ["O", 0.959, 0.6026, 0.9111]]}, "structure_after_r2scan": {"lattice_angstrom": [[11.098, 0.106, -0.111], [0.106, 10.935, -0.106], [-0.111, -0.106, 11.209]], "sites_fractional": [["O", 0.4185, 0.0959, 0.9802], ["Y", 0.8555, 0.5925, 0.7407], ["O", 0.5929, 0.0155, 0.2794], ["O", 0.1575, 0.1094, 0.0669], ["Y", 0.0858, 0.7289, 0.2688], ["Y", 0.1189, 0.9582, 0.7734], ["O", 0.3821, 0.2604, 0.5041], ["Y", 0.8644, 0.0617, 0.9989], ["O", 0.2778, 0.5647, 0.6039], ["O", 0.6543, 0.5215, 0.3393], ["Ti", 0.9323, 0.6937, 0.4992], ["O", 0.9376, 0.3775, 0.3921], ["O", 0.767, 0.7731, 0.8322], ["O", 0.1617, 0.0194, 0.5911], ["O", 0.0185, 0.2941, 0.62], ["Ti", 0.061, 0.5271, 0.0229], ["Ti", 0.1584, 0.9326, 0.0826], ["Ti", 0.2456, 0.5698, 0.4286], ["O", 0.422, 0.0535, 0.7035], ["Ti", 0.409, 0.4137, 0.5733], ["O", 0.5827, 0.066, 0.5106], ["O", 0.0703, 0.3658, 0.0867], ["Y", 0.7302, 0.8475, 0.2678], ["Ti", 0.2321, 0.8808, 0.5145], ["O", 0.7715, 0.3962, 0.7162], ["O", 0.0958, 0.8765, 0.4172], ["O", 0.3702, 0.0507, 0.2072], ["O", 0.6629, 0.5767, 0.84], ["O", 0.2655, 0.62, 0.8265], ["Y", 0.4141, 0.8652, 0.2858], ["Y", 0.864, 0.2125, 0.7201], ["O", 0.2339, 0.8096, 0.6658], ["Ti", 0.192, 0.4953, 0.7457], ["O", 0.0766, 0.6245, 0.452], ["O", 0.9622, 0.2064, 0.9032], ["O", 0.682, 0.652, 0.6267], ["O", 0.2147, 0.5817, 0.0436], ["O", 0.9872, 0.6247, 0.1342], ["O", 0.488, 0.2787, 0.1359], ["Y", 0.3289, 0.4452, 0.1377], ["Y", 0.4557, 0.1869, 0.3364], ["Ti", 0.3177, 0.1657, 0.0984], ["Ti", 0.6167, 0.7406, 0.749], ["O", 0.4056, 0.4979, 0.4281], ["O", 0.1146, 0.4106, 0.8671], ["O", 0.1047, 0.1655, 0.3983], ["Y", 0.3573, 0.7264, 0.0025], ["O", 0.4722, 0.7791, 0.6094], ["Ti", 0.5028, 0.9613, 0.6037], ["Y", 0.5529, 0.6341, 0.4782], ["O", 0.6504, 0.9012, 0.6883], ["O", 0.9461, 0.9124, 0.8792], ["O", 0.5534, 0.3347, 0.869], ["O", 0.6981, 0.1711, 0.0397], ["O", 0.5747, 0.7698, 0.3523], ["O", 0.2896, 0.3001, 0.9896], ["O", 0.2912, 0.7311, 0.4069], ["Y", 0.2029, 0.2129, 0.5695], ["Ti", 0.7041, 0.1052, 0.4105], ["O", 0.3001, 0.3566, 0.7032], ["O", 0.2004, 0.525, 0.2757], ["O", 0.8857, 0.7518, 0.3582], ["Ti", 0.1146, 0.2603, 0.9359], ["O", 0.7695, 0.0644, 0.8223], ["O", 0.4817, 0.8393, 0.1029], ["O", 0.2892, 0.2758, 0.2368], ["O", 0.2414, 0.8216, 0.1748], ["Ti", 0.6133, 0.4488, 0.7561], ["Y", 0.7451, 0.3829, 0.4587], ["O", 0.9087, 0.7795, 0.6374], ["O", 0.9375, 0.0201, 0.6682], ["O", 0.8269, 0.0048, 0.3553], ["O", 0.6948, 0.4312, 0.0939], ["O", 0.7548, 0.922, 0.0799], ["Y", 0.8692, 0.7518, 0.0145], ["O", 0.8669, 0.5438, 0.5356], ["Ti", 0.8255, 0.9219, 0.7517], ["O", 0.4738, 0.5761, 0.1242], ["Y", 0.385, 0.2077, 0.8278], ["O", 0.647, 0.2479, 0.3477], ["O", 0.5765, 0.3938, 0.5798], ["O", 0.7294, 0.6832, 0.1409], ["O", 0.0493, 0.536, 0.6752], ["O", 0.1695, 0.401, 0.4719], ["Y", 0.9832, 0.0397, 0.4718], ["Ti", 0.3604, 0.6907, 0.7083], ["Y", 0.568, 0.0094, 0.0817], ["Ti", 0.0162, 0.4331, 0.5294], ["O", 0.3709, 0.9588, 0.4689], ["Ti", 0.6092, 0.3072, 0.0334], ["O", 0.4648, 0.7489, 0.8347], ["O", 0.8052, 0.1866, 0.5213], ["O", 0.1863, 0.1534, 0.8152], ["O", 0.4745, 0.5469, 0.6943], ["O", 0.2086, 0.8764, 0.9413], ["Ti", 0.634, 0.5619, 0.1806], ["O", 0.0096, 0.8859, 0.1184], ["Y", 0.0987, 0.3247, 0.287], ["O", 0.9583, 0.6007, 0.9093]]}, "run_times": ["r²SCAN and HSE06 on the channel's crystal in our DFT code (8 atoms): 44 s on 16 vCPUs (Intel Xeon).", "melt, quench and vibrations of the glass with PET-MAD, 6 runs (99 atoms): 2,020 to 2,360 s each on 4 vCPUs (AMD EPYC).", "r²SCAN relaxation of the glass in our DFT code, 6 runs (99 atoms): 101 to 805 s each on 16 vCPUs (AMD EPYC, Intel Xeon).", "levels of the glass in our DFT code, once with HSE06 and twice with dielectric-dependent PBE0, 6 runs (99 atoms): 215 to 1,195 s each on 16 vCPUs (AMD EPYC, Intel Xeon).", "melt and quench of the insulator on the channel with PET-MAD, 10 runs (225 atoms): 624 to 1,137 s each on 16 vCPUs (AMD EPYC, Intel Xeon).", "r²SCAN relaxation of the stack in our DFT code, 10 runs (225 atoms): 252 to 705 s each on 16 vCPUs (AMD EPYC, Intel Xeon)."]}